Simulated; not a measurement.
{"material": "amorphous SiO₂/largely crystalline HfO₂ with an oxide layer of 75% Be and 25% Mg", "family": "dipole layers between amorphous silica and largely crystalline hafnia", "design": {"dopant": "Be", "codopant": "Mg", "share": 25}, "added_cations_1e14_per_cm2": {"Be": 5.44, "Mg": 1.81}, "method": "Learned potentials made this structure. NEP89 quenched the two films, and PET-MAD relaxed them, and then, with every mass set to 25 u, melted the middle of the stack at 5000 K, held it at 3200 K for 4.5 ps, cooled it to 1400 K in 9 ps and then to 100 K, and relaxed it. r²SCAN at 500 eV (PAW, Γ point, dipole correction) then relaxed it for up to 12 steps, towards 0.12 eV/Å. Atoms tagged 0 stayed where the potentials put them, and those tagged 2 moved as one body. The undoped stacks' and crystalline oxides' values were calculated beforehand in the DFT code, with the same PAW files. A threshold shift is the vacuum step of a blank, which is the same stack with a layer of HfO₂, less this stack's.", "check_against_measurements": "This method missed its check: for six elements, differences between mean shifts were 0.32 V off, where 0.25 was allowed and predicting no change gives 0.44. That supports a large change's direction, and not its size. The other quantities are unchecked. No measured shift was compared for Be.", "limits": "There is no silicon channel, gate metal or fixed charge, and the layer was put at the interface by hand. The potentials have no explicit long-range electrostatics. PET-MAD's energies favour large dipoles more than r²SCAN's do, so it probably exaggerates differences between layers. The slab's free faces can set its gap. The melt's height is fixed by an assumed volume for each oxide, which the added thickness mostly repeats.", "note": "This is one small glass. Its step scatters from glass to glass by 0.6 to 1.2 V, depending on the layer, so only the mean of many is a prediction. A state's shares are as the DFT code divides it among the atoms, and another division would give other shares.", "zero_of_the_shifts": "The blank only adds HfO₂ to HfO₂, which should shift nothing, yet its vacuum step lies 0.26 ± 0.05 V from that of the stack with no layer, for an unknown cause. So the zero of these shifts is unsure by about that much, and those from the blank were mostly more negative than the measured ones.", "threshold_shift_of_all_cells_V": {"mean": 0.016, "standard_error": 0.08, "cells": 127, "mean_from_the_stack_with_no_layer": 0.277}, "r2SCAN": {"vacuum_step_hafnia_less_silica_eV": -1.282, "slab_gap_eV": 4.067, "highest_filled_state_shares": {"O": 0.93, "Si": 0.0, "Hf": 0.03, "Be": 0.02, "Mg": 0.02}, "lowest_empty_state_shares": {"O": 0.4, "Si": 0.0, "Hf": 0.59, "Be": 0.01, "Mg": 0.0}, "threshold_shift_V": -0.311, "largest_force_left_eV_per_angstrom": 0.103, "dopants": {"Be": {"effective_coordination_number": 3.29, "oxygen_bond_angstrom": 1.579, "share_of_its_oxygens_on_Si": 0.24, "share_of_its_oxygens_on_Hf": 0.76}, "Mg": {"effective_coordination_number": 4.2, "oxygen_bond_angstrom": 2.082, "share_of_its_oxygens_on_Si": 0.25, "share_of_its_oxygens_on_Hf": 0.75}}, "Si_O_Si_bridges": 45, "oxygens_on_one_Si": 6, "O_O_bonds": 0}, "structure_from_the_learned_potentials": {"cell_angstrom": [10.5, 10.5, 28.0], "elements": "O O O Si O Si O Si O O O Si Si O Si O Si O O Si O O O Si Si O O O Si Si O Si O Si O Si O Si O Si O O Si O Si O O O O Si O O O O O O O O O O Si O Si O Si O O O O O Si O O O O O Hf O Hf Hf Hf Hf O O O O Hf O O Hf O O Hf O O Hf O O Hf O O O Hf O O O O Hf O Hf Hf O O O Hf O Hf O Hf O Hf O O Hf O O O O O O O O O O Hf Hf O Hf O Hf O O Hf O Be O O O Be Be O O O O O Be Mg Be Be Mg", "tags": "0001011001011100000101101101110001101010100110110100101011000011010100011111211122112121222222122211211121212212221112121112222121121121221221121111111111111111", "positions_angstrom": [[5.747, 2.725, 7.819], [1.735, 3.892, 5.851], [0.318, 4.396, 7.997], [6.306, 3.025, 9.32], [6.294, 5.914, 7.68], [4.634, 4.158, 11.849], [1.302, 3.728, 10.308], [0.259, 4.372, 6.37], [9.318, 0.576, 5.589], [10.183, 7.029, 12.236], [5.131, 6.697, 5.584], [9.921, 8.463, 11.433], [0.645, 4.949, 9.455], [0.3, 4.502, 12.591], [8.843, 1.992, 6.249], [10.344, 5.91, 5.967], [7.461, 5.685, 8.782], [9.013, 8.357, 6.229], [1.593, 8.544, 7.953], [7.096, 8.907, 10.902], [6.5, 4.325, 5.629], [5.839, 8.989, 9.873], [9.71, 9.481, 12.635], [5.953, 2.95, 6.23], [1.73, 7.939, 9.463], [6.822, 7.871, 12.199], [3.918, 0.04, 8.816], [9.777, 5.304, 10.285], [9.721, 5.518, 11.889], [4.361, 8.974, 9.154], [9.634, 3.344, 5.759], [9.035, 6.769, 6.431], [1.346, 0.962, 8.622], [1.65, 3.712, 11.916], [4.813, 3.13, 13.074], [6.416, 5.857, 6.05], [0.663, 8.651, 10.431], [2.049, 9.017, 6.471], [7.005, 1.699, 9.895], [10.226, 0.905, 8.652], [6.982, 6.386, 10.152], [4.352, 7.884, 7.922], [3.193, 3.701, 6.579], [1.533, 6.319, 9.419], [6.858, 6.252, 11.766], [0.735, 9.336, 5.613], [3.187, 8.346, 10.09], [5.497, 5.515, 12.152], [9.304, 1.963, 7.818], [4.9, 3.172, 14.715], [8.743, 6.346, 8.004], [9.842, 10.011, 7.926], [0.267, 0.791, 14.085], [4.4, 3.028, 5.666], [8.594, 8.453, 10.44], [3.531, 5.275, 7.06], [5.182, 3.561, 10.404], [3.057, 4.558, 11.887], [7.236, 1.981, 5.914], [2.794, 10.474, 6.578], [9.833, 9.723, 6.326], [7.792, 6.409, 5.476], [8.161, 1.191, 10.907], [8.597, 2.276, 12.0], [3.943, 6.858, 6.686], [9.552, 0.836, 10.127], [7.516, 4.09, 9.099], [6.745, 5.143, 17.912], [2.828, 7.73, 5.873], [3.059, 2.506, 7.701], [2.815, 0.906, 7.931], [7.368, 10.373, 11.584], [7.906, 0.93, 14.316], [6.109, 4.129, 15.135], [0.691, 5.43, 16.374], [3.85, 8.13, 16.798], [0.51, 5.622, 22.094], [5.967, 9.682, 15.001], [9.511, 3.958, 17.09], [0.55, 1.332, 18.343], [2.261, 8.287, 20.989], [7.509, 5.623, 22.094], [5.384, 1.647, 15.105], [7.483, 8.072, 16.92], [7.511, 6.875, 20.51], [2.8, 0.501, 14.69], [9.259, 8.286, 20.992], [5.766, 0.165, 18.613], [7.508, 4.151, 20.706], [5.757, 3.035, 20.996], [0.509, 9.401, 20.706], [9.258, 4.475, 22.521], [7.511, 0.37, 22.1], [7.507, 1.624, 20.518], [4.231, 4.982, 17.565], [0.51, 0.37, 22.1], [5.764, 9.723, 22.521], [2.26, 4.473, 22.524], [2.157, 9.602, 16.229], [3.476, 3.454, 15.478], [7.512, 9.404, 20.703], [5.681, 7.808, 18.785], [7.573, 6.76, 18.43], [9.344, 2.846, 18.85], [5.754, 1.667, 22.472], [7.419, 0.171, 16.743], [2.258, 6.915, 22.462], [0.547, 6.776, 18.378], [5.759, 6.918, 22.464], [4.008, 5.623, 22.092], [9.32, 2.108, 13.823], [4.006, 4.15, 20.704], [9.257, 9.722, 22.524], [9.261, 1.665, 22.472], [9.224, 9.354, 17.06], [7.737, 2.841, 16.891], [5.725, 9.24, 17.001], [2.257, 1.663, 22.475], [2.353, 4.154, 17.048], [5.757, 4.477, 22.518], [3.994, 1.229, 18.48], [0.53, 8.12, 16.927], [9.217, 0.34, 18.542], [2.257, 3.032, 20.999], [0.509, 6.874, 20.509], [4.01, 6.875, 20.509], [2.262, 9.721, 22.519], [8.92, 3.728, 15.026], [9.262, 6.916, 22.466], [2.106, 5.532, 18.541], [2.231, 7.993, 18.948], [0.509, 1.623, 20.517], [0.419, 0.106, 16.7], [9.291, 8.104, 18.846], [9.257, 3.035, 20.998], [3.812, 6.842, 18.379], [4.006, 1.624, 20.517], [5.762, 8.287, 20.99], [2.256, 0.231, 18.466], [4.012, 0.37, 22.099], [4.014, 9.403, 20.706], [9.333, 5.614, 18.22], [7.48, 1.474, 18.346], [0.509, 4.15, 20.707], [6.689, 0.618, 15.257], [1.761, 2.352, 12.715], [1.352, 8.781, 14.58], [5.606, 2.81, 18.719], [4.256, 0.578, 15.191], [1.75, 1.223, 13.796], [0.655, 2.836, 16.919], [9.308, 8.878, 15.035], [8.154, 5.451, 12.357], [4.087, 0.147, 16.7], [2.517, 2.795, 18.652], [7.413, 3.564, 15.559], [7.81, 9.44, 13.808], [0.006, 9.623, 14.085], [5.547, 4.241, 17.952], [0.302, 7.244, 15.196]]}, "structure_after_r2SCAN": {"cell_angstrom": [10.5, 10.5, 28.0], "elements": "O O O Si O Si O Si O O O Si Si O Si O Si O O Si O O O Si Si O O O Si Si O Si O Si O Si O Si O Si O O Si O Si O O O O Si O O O O O O O O O O Si O Si O Si O O O O O Si O O O O O Hf O Hf Hf Hf Hf O O O O Hf O O Hf O O Hf O O Hf O O Hf O O O Hf O O O O Hf O Hf Hf O O O Hf O Hf O Hf O Hf O O Hf O O O O O O O O O O Hf Hf O Hf O Hf O O Hf O Be O O O Be Be O O O O O Be Mg Be Be Mg", "tags": "0001011001011100000101101101110001101010100110110100101011000011010100011111211122112121222222122211211121212212221112121112222121121121221221121111111111111111", "positions_angstrom": [[5.747, 2.725, 7.819], [1.735, 3.892, 5.851], [0.318, 4.396, 7.997], [6.29, 3.049, 9.314], [6.294, 5.914, 7.68], [4.62, 4.274, 11.763], [1.282, 3.777, 10.281], [0.259, 4.372, 6.37], [9.318, 0.576, 5.589], [10.154, 7.136, 12.234], [5.131, 6.697, 5.584], [9.924, 8.558, 11.392], [0.628, 4.996, 9.438], [0.306, 4.608, 12.553], [8.843, 1.992, 6.249], [10.344, 5.91, 5.967], [7.461, 5.685, 8.782], [9.013, 8.357, 6.229], [1.593, 8.544, 7.953], [7.097, 8.98, 10.894], [6.5, 4.325, 5.629], [5.848, 9.036, 9.857], [9.758, 9.635, 12.538], [5.953, 2.95, 6.23], [1.746, 7.954, 9.46], [6.814, 7.937, 12.164], [3.918, 0.04, 8.816], [9.772, 5.393, 10.267], [9.709, 5.621, 11.87], [4.368, 8.98, 9.15], [9.634, 3.344, 5.759], [9.035, 6.769, 6.431], [1.346, 0.962, 8.622], [1.664, 3.84, 11.867], [4.83, 3.237, 12.965], [6.416, 5.857, 6.05], [0.671, 8.682, 10.395], [2.049, 9.017, 6.471], [6.968, 1.715, 9.893], [10.226, 0.905, 8.652], [7.002, 6.426, 10.127], [4.352, 7.884, 7.922], [3.193, 3.701, 6.579], [1.544, 6.34, 9.396], [6.855, 6.329, 11.739], [0.735, 9.336, 5.613], [3.201, 8.347, 10.088], [5.471, 5.624, 12.085], [9.304, 1.963, 7.818], [4.978, 3.372, 14.594], [8.743, 6.346, 8.004], [9.842, 10.011, 7.926], [0.32, 0.955, 13.977], [4.4, 3.028, 5.666], [8.589, 8.53, 10.416], [3.531, 5.275, 7.06], [5.152, 3.645, 10.333], [3.051, 4.704, 11.809], [7.236, 1.981, 5.914], [2.794, 10.474, 6.578], [9.833, 9.723, 6.326], [7.792, 6.409, 5.476], [8.161, 1.255, 10.884], [8.629, 2.408, 11.888], [3.943, 6.858, 6.686], [9.537, 0.84, 10.113], [7.516, 4.09, 9.099], [6.775, 5.442, 17.758], [2.828, 7.73, 5.873], [3.059, 2.506, 7.701], [2.815, 0.906, 7.931], [7.379, 10.442, 11.598], [8.005, 1.189, 14.216], [6.193, 4.349, 14.936], [0.776, 5.658, 16.167], [3.945, 8.348, 16.62], [0.603, 5.897, 21.921], [6.079, 9.931, 14.863], [9.601, 4.22, 16.901], [0.66, 1.596, 18.185], [2.354, 8.562, 20.817], [7.602, 5.898, 21.921], [5.471, 1.867, 15.028], [7.576, 8.338, 16.772], [7.603, 7.15, 20.338], [2.897, 0.672, 14.546], [9.352, 8.561, 20.82], [5.855, 0.436, 18.465], [7.6, 4.426, 20.534], [5.849, 3.31, 20.823], [0.601, 9.676, 20.534], [9.35, 4.75, 22.349], [7.603, 0.646, 21.927], [7.6, 1.9, 20.346], [4.295, 5.226, 17.386], [0.602, 0.645, 21.928], [5.856, 9.998, 22.349], [2.352, 4.748, 22.351], [2.248, 9.785, 16.069], [3.558, 3.66, 15.346], [7.605, 9.679, 20.53], [5.762, 8.095, 18.618], [7.658, 7.02, 18.267], [9.437, 3.138, 18.674], [5.847, 1.942, 22.3], [7.51, 0.434, 16.608], [2.35, 7.19, 22.289], [0.636, 7.04, 18.227], [5.852, 7.193, 22.291], [4.101, 5.898, 21.919], [9.428, 2.327, 13.687], [4.098, 4.425, 20.531], [9.35, 9.997, 22.352], [9.353, 1.94, 22.3], [9.325, 9.62, 16.933], [7.812, 3.123, 16.727], [5.818, 9.493, 16.87], [2.349, 1.938, 22.302], [2.418, 4.407, 16.872], [5.849, 4.752, 22.345], [4.078, 1.488, 18.324], [0.624, 8.35, 16.76], [9.313, 0.625, 18.384], [2.35, 3.308, 20.826], [0.602, 7.149, 20.336], [4.102, 7.15, 20.336], [2.354, 9.996, 22.347], [9.004, 3.968, 14.845], [9.354, 7.191, 22.293], [2.179, 5.788, 18.363], [2.331, 8.252, 18.763], [0.602, 1.898, 20.344], [0.547, 0.333, 16.574], [9.389, 8.379, 18.686], [9.35, 3.31, 20.825], [3.907, 7.084, 18.21], [4.099, 1.899, 20.344], [5.855, 8.562, 20.817], [2.353, 0.498, 18.376], [4.104, 0.645, 21.927], [4.106, 9.678, 20.533], [9.407, 5.901, 17.994], [7.569, 1.754, 18.183], [0.602, 4.425, 20.534], [6.781, 0.871, 15.147], [1.803, 2.491, 12.654], [1.422, 8.988, 14.422], [5.692, 3.084, 18.536], [4.338, 0.793, 15.069], [1.805, 1.356, 13.7], [0.729, 3.076, 16.73], [9.385, 9.114, 14.927], [8.147, 5.531, 12.335], [4.156, 0.364, 16.569], [2.579, 3.054, 18.48], [7.503, 3.797, 15.369], [7.866, 9.68, 13.738], [0.068, 9.82, 13.968], [5.613, 4.497, 17.765], [0.363, 7.455, 15.033]]}, "run_times": ["melt and quench of 2 cells with the learned potential PET-MAD, 64 runs (160 atoms): 1,995 to 9,053 s each on 4 vCPUs (AMD EPYC, Intel Xeon).", "r²SCAN relaxation, 128 runs (160 atoms): 138 to 1,126 s each on 16 vCPUs (AMD EPYC, Intel Xeon).", "HSE06 single point, 4 runs (160 atoms): 583 to 738 s each on 16 vCPUs (Intel Xeon)."]}